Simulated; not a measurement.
{"formula": "Ag0.2Cu1.8ZnSnS4", "space_group": "I-42m", "property": "random alloy", "of": {"alloy": "(Ag1-xCux)2ZnSnS4", "x": 0.9}, "method": {"name": "r²SCAN on a special quasirandom cell of 120 atoms, at 0 K and without the entropy of mixing; the gap is HSE06's without spin–orbit coupling, self-consistent on one k-point, plus what a dense mesh adds in the end members, and with degenerate band edges averaged", "program": "The DFT code, and icet 4.0 for the arrangement", "known_error": "In our tests on 80 compounds of Cu or Ag, HSE06 missed the measured gap by 0.35 eV on average, and was usually too narrow."}, "notes": ["In our tests two codes' mixing energies differed by up to 1.3 meV per atom, which here would be 0.06 eV in the interaction parameter.", "The cell holds only 3 Ag atoms, so it is a rough stand-in for a random alloy, above all for the bowing.", "The distances are means over each shared site's 4 nearest atoms."], "structure": {"cell": {"a": 5.423, "c": 10.933}, "sites": [[{"Ag": 0.1, "Cu": 0.9}, "4d", 0, 0.5, 0.25], ["Zn", "2a", 0, 0, 0], ["Sn", "2b", 0, 0, 0.5], ["S", "8i", 0.2426, 0.2426, 0.1311]], "relaxed_in": "r²SCAN", "starting_structure": "one between the relaxed Ag2ZnSnS4 and Cu2ZnSnS4, both begun in the structure of Ag2ZnSnS4, which is a calculated one from the Materials Project"}, "values": {"band_gap_eV": 1.14, "band_gap_with_spin_orbit_eV": null, "gap_type": "direct", "valence_top_at": "Γ", "conduction_bottom_at": "Γ", "bowing_at_this_x_eV": 0.4, "end_members_gaps_in_this_structure_eV": {"Ag2ZnSnS4": 1.34, "Cu2ZnSnS4": 1.16}, "mixing_energy_meV_per_atom": 2.8, "interaction_parameter_eV_per_shared_site": 0.124, "formation_energy_eV_per_atom": -0.559, "density_g_per_cm3": 4.63, "volume_Å3_per_atom": 20.1, "volume_above_vegards_law_percent": -0.1, "mean_nearest_neighbour_distances_Å": {"Ag–S": 2.5, "Cu–S": 2.3}}, "ground_state": {"method": "r²SCAN", "program": "dft", "energy_above_hull_meV_per_atom": 9}, "notes_on_the_results": {"notes": ["The gap with spin–orbit coupling has no value, since an end member's gap in r²SCAN is too narrow for the coupling's change to be told. Taken as it stands, the coupling's change of −0.02 eV would give 1.12 eV.", "Among measured and predicted phases the hull is of Cu3SnS4 (I-42m), ZnS (F-43m), Ag2ZnSnS4 (I-4) and SnS (Pnma), and lies 6 meV per atom below the end members in this structure, from which the mixing energy is taken.", "The structure is the supercell's average, in Ag2ZnSnS4's symmetry, and the atoms lie up to 0.23 Å from its sites. A learned potential took the relaxation's first steps, and DFT finished it.", "The formation energy is relative to fcc Ag, fcc Cu, hcp Zn, grey Sn and orthorhombic S₈."]}, "run_times": {"this_property": ["r²SCAN single point, 4 runs (8 atoms): from 6 s (75 k-points, spin-polarised) to 11 s (200 k-points) on 4 vCPUs, summing to 32 s.", "r²SCAN relaxation (8 atoms, 147 k-points, 5 steps): 6 s on 16 vCPUs (AMD EPYC).", "r²SCAN single point with band energies, 2 runs (8 atoms, 147 k-points): 8 s (bands at 3 k-points) and 16 s (bands at 70 k-points) on 4 vCPUs.", "r²SCAN+SOC single point with band energies (8 atoms, 75 k-points, bands at 7 k-points): 20 s on 4 vCPUs (Intel Xeon 6975P-C).", "The learned potential PET-MAD, first guess at the structure, which DFT may not use (8 atoms): 11 s on 4 vCPUs (AMD EPYC).", "r²SCAN single point, 9 runs (8 atoms): from 7 s (75 k-points, light settings) to 37 s (120 k-points) on 4 vCPUs (Intel Xeon), summing to 2.7 min.", "r²SCAN relaxation, 3 runs (8 atoms): from 10 s (75 k-points, 2 steps) to 17 s (147 k-points, 4 steps) on 4 vCPUs (Intel Xeon), summing to 43 s.", "r²SCAN relaxation (120 atoms, 2×2×2 k-mesh, 4 steps): 90 s on 16 vCPUs (AMD EPYC).", "r²SCAN single point with band energies, 5 runs (8 atoms): from 10 s (147 k-points, bands at 3 k-points) to 27 s (147 k-points, bands at 90 k-points) on 4 vCPUs (Intel Xeon), summing to 69 s.", "r²SCAN single point with band energies (120 atoms, 1 k-point, bands at 1 k-point): 20 s on 16 vCPUs (AMD EPYC).", "The learned potential PET-MAD, relaxations of the shaken end members, with the choice of their supercell (120 atoms): 61 s on 4 vCPUs (AMD EPYC).", "HSE06 single point with band energies, 4 runs (8 atoms, bands at 2 k-points): from 18 s to 37 s (both of those: 15 k-points) on 16 vCPUs (Intel Xeon), summing to 1.8 min.", "icet and the learned potential PET-MAD, search for a special quasirandom structure, and its relaxation to start DFT from (120 atoms): 85 s on 4 vCPUs (AMD EPYC).", "r²SCAN+SOC single point with band energies, 2 runs (8 atoms, 15 k-points, bands at 2 k-points): 34 s each on 4 vCPUs (Intel Xeon).", "HSE06 single point with unfolded bands (120 atoms, 1 k-point, bands at 1 k-point): 28 min on 32 vCPUs (Intel Xeon).", "Together these used 17 vCPU-hours.", "Of these, the runs added for a random alloy's supercell (methods run: r²SCAN, a learned potential, HSE06, r²SCAN+SOC) used 17 vCPU-hours.", "A calculation may also rest on runs that weren't added for it.", "Its runs, timed or not, include those on its pure end members."]}}